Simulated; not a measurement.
{"formula": "Nb4WMo3", "space_group": "P4/mmm", "property": "surface energy and work function", "of": {"face": "(1 0 0)", "termination": "half a plane of Nb, with WMo3 at 1.61 Å beneath it as cut"}, "method": {"name": "r²SCAN on a slab", "program": "dft", "known_error": "In our r²SCAN tests, work functions were 0.2 eV too low on average and up to 0.7 (37 faces of 16 crystals), and five elements' mean surface energies within 21% of measurement; compounds' are untested."}, "notes": ["The surface stress is rough: in our test on one face of a metal, it went from 0.8 to 1.9 N/m with the mesh and the thickness.", "The cut leaves half of one plane on each side, and a face that ends in a whole plane can have very different values.", "The slab is bare and stoichiometric. A learned potential (PET-OMat) chose its cut and starting positions, from which r²SCAN relaxed it. A reconstruction may have been missed, and no other thickness was tried.", "The values leave out spin–orbit coupling."], "values": {"surface_energy_J_per_m2": 3.37, "work_function_eV": 3.51, "tensile_surface_stress_averaged_over_directions_N_per_m": 2.1, "outer_atoms_move_out_from_slab_middle_A": {"Nb": -0.22}}, "structure": {"cell": {"a": 3.22, "c": 12.898}, "sites": [["Nb", "2g", 0, 0, 0.1258], ["Nb", "2g", 0, 0, 0.3753], ["W", "1c", 0.5, 0.5, 0], ["Mo", "1d", 0.5, 0.5, 0.5], ["Mo", "2h", 0.5, 0.5, 0.2502]], "relaxed_in": "r²SCAN", "starting_structure": "a calculated one from the Alexandria database", "slab": {"atoms": 32, "thickness_A": 12.9, "surface_cell": {"a": 3.22, "b": 12.9, "gamma": 90.0}}}, "ground_state": {"method": "r²SCAN", "program": "dft", "energy_above_hull_meV_per_atom": 9, "magnetic_order": "none"}, "notes_on_the_results": {"notes": ["The cut breaks 28.9 Nb–Mo (2.79 Å), 14.4 Nb–Nb (3.22 to 3.25 Å), 9.6 Nb–W (2.80 Å), 7.2 Mo–Mo (3.22 Å) and 2.4 W–W (3.22 Å) bonds per nm², for the two new faces together.", "Another cut of this face gives 3.39 J/m², as the mean of its two sides.", "Another cut of this face gives 3.36 J/m², as the mean of its two sides."]}, "run_times": {"this_property": ["The learned potential PET-OMat, first guess at the structure, which DFT may not use (8 atoms): 7 s on 4 vCPUs (AMD EPYC).", "The learned potential PET-OMat, screening and relaxations of candidate slabs, 4 runs (at most 112 atoms): from 29 s (1 face) to 4.9 min (15 faces) on 16 vCPUs, summing to 6.5 min.", "r²SCAN relaxation in a fixed cell, 4 runs (cell with vacuum): from 47 s (40 atoms, 24 k-points, 4 steps) to 4.2 min (32 atoms, 36 k-points, 10 steps) on 16 vCPUs (Intel Xeon), summing to 7.3 min.", "r²SCAN relaxation in a fixed cell, 2 runs (8 atoms, 144 k-points, cell with vacuum, 4 steps): 36 to 40 s each on 4 vCPUs (Intel Xeon).", "r²SCAN single point, 4 runs (cell with vacuum): from 26 s to 2.5 min (both of those: 32 atoms, 85 k-points) on 16 vCPUs (Intel Xeon), summing to 5.1 min.", "r²SCAN single point, 5 runs (8 atoms): from 29 s (289 k-points, cell with vacuum) to 86 s (1,740 k-points) on 4 vCPUs (Intel Xeon), summing to 4.3 min.", "Together these used 5.4 vCPU-hours.", "These runs were for 6 cuts of its faces together."]}}